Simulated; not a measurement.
{"formula": "RbF·H2O", "space_group": "Pnma", "property": "dielectric response", "method": {"name": "r²SCAN perturbation theory, at 0 K", "program": "dft"}, "notes": ["Harmonic stretches of bonds to H lie several per cent above the real ones.", "Any group that turns in the real crystal, and would add to the static permittivity, is held here in one orientation.", "The indices and the reflectance, at normal incidence, hold well below the gap and above the vibrations, and the polarisability is by Clausius and Mossotti's relation. A single permittivity is a mean over directions, and the single index and the reflectance follow from the mean electronic permittivity. The principal indices are listed lowest first, and the birefringence is their spread.", "Tensors have x along a and y in the plane of a and b, and a Born tensor is that of the atom at its site's listed position, with a row for each direction of the field.", "The listed frequencies are harmonic, at Γ and transverse, with each degenerate set given once. Stability away from Γ wasn't calculated.", "The remaining notes are on the crystal's structure and ground state.", "The gap in r²SCAN is typically 20 to 30% too narrow, by our tests."], "structure": {"cell": {"a": 7.994, "b": 4.172, "c": 8.284}, "sites": [["Rb", "4c", 0.2406, 0.25, 0.0472], ["O", "4c", 0.4942, 0.25, 0.7977], ["H", "8d", 0.0325, 0.0621, 0.7647], ["F", "4c", 0.398, 0.25, 0.3595]], "relaxed_in": "r²SCAN", "starting_structure": "a calculated one from the Materials Project"}, "values": {"static_permittivity": 5.63, "electronic_permittivity": 2.01, "ionic_permittivity": 3.62, "refractive_index": 1.42, "principal_refractive_indices": [1.408, 1.413, 1.436], "birefringence": 0.028, "reflectance_below_the_gap": 0.03, "electronic_polarisability_Å3_per_formula_unit": 4.16, "static_permittivity_tensor": [[5.63, 0, 0], [0, 6.27, 0], [0, 0, 4.99]], "electronic_permittivity_tensor": [[1.98, 0, 0], [0, 2.06, 0], [0, 0, 2.0]], "born_charges_e": [{"site": "Rb", "mean": 1.19, "tensor": [[1.23, 0, 0.03], [0, 1.13, 0], [0.03, 0, 1.23]]}, {"site": "O", "mean": -1.12, "tensor": [[-0.97, 0, 0.03], [0, -1.44, 0], [0.03, 0, -0.96]]}, {"site": "H", "mean": 0.58, "tensor": [[0.37, -0.21, 0.05], [-0.24, 0.94, -0.35], [0.06, -0.32, 0.43]]}, {"site": "F", "mean": -1.23, "tensor": [[-0.99, 0, 0.08], [0, -1.56, 0], [0.09, 0, -1.13]]}], "infrared_active_frequencies_cm-1": [64, 72, 97, 100, 116, 135, 151, 152, 167, 277, 305, 322, 741, 878, 889, 929, 1723, 1728, 3215, 3306, 3312], "permittivity_that_each_adds": [0.17, 0.5, 0.93, 0.09, 0.02, 0.05, 0.65, 0.57, 0.0, 0.37, 0.05, 0.01, 0.05, 0.0, 0.06, 0.02, 0.0, 0.0, 0.05, 0.0, 0.01], "other_optical_frequencies_cm-1": [41, 44, 54, 58, 61, 68, 85, 93, 97, 100, 110, 116, 136, 151, 160, 170, 272, 277, 279, 295, 308, 743, 744, 747, 883, 886, 890, 890, 922, 1721, 1726, 3215, 3215, 3215, 3306, 3327], "highest_polar_longitudinal_frequency_cm-1": 3339}, "ground_state": {"method": "r²SCAN", "program": "dft", "energy_above_hull_meV_per_atom": 0, "magnetic_order": "none"}, "notes_on_the_results": {"notes": ["Of the 3.62 that the ions add to the mean permittivity, 0.93 comes from the vibration at 97 cm⁻¹ (kinetic energy 39% O, 30% Rb and 27% F), 0.65 from that at 151 cm⁻¹ (55% F, 26% Rb and 17% O) and 0.57 from that at 152 cm⁻¹ (70% F and 23% Rb). The lowest vibration that adds 0.1 or more is at 64 cm⁻¹ (64% Rb, 24% O and 12% F), and adds 0.17. The polar vibrations' mean frequency, weighted by what each adds and taken over inverse squares, is 108 cm⁻¹.", "The lowest optical vibration's kinetic energy is 88% Rb, and the highest one's 96% H.", "The structure's symmetry forbids piezoelectricity."], "on_the_method": {"known_error": "In our tests against measurements, in r²SCAN, electronic permittivities of main-group and closed-shell compounds were typically 4% too high (65 crystals), and static ones under 20 were 4% off (85, mostly measured at room temperature), but no tested crystal was molecular or hydrogen-bonded."}}, "run_times": {"this_property": ["r²SCAN DFPT Γ-point phonons, permittivity and Born charges with their ground state (20 atoms, 32 k-points, further k-points of its own for the field's response): 26 s on 16 vCPUs (AMD EPYC)."]}}